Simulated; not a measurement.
{"formula": "Y6Sb3As2Se", "space_group": "C2/m", "property": "Mössbauer parameters", "of": {"nucleus": "121Sb"}, "method": {"name": "r²SCAN+rVV10", "program": "dft", "known_error": "In our tests its isomer shifts missed 16 measured ones by 0.5 mm/s on average, and its quadrupole couplings missed 83 measured ones of various elements, three of them Sb's, by 10% in the median."}, "notes": ["The parameters are for atoms at rest. Velocities are for the γ ray of 37.13 keV. The coupling is eQVzz, for the ground level's tabulated quadrupole moment Q of −543 mb (Stone, IAEA, INDC(NDS)-0833, 2021). A site's number counts its element's sites in the structure's order.", "The isomer shift is against InSb, from the density at the nucleus by a straight line that is fitted to the measured shifts of 16 sites. In our tests that line put InSb itself at +0.47 mm/s, and not at zero. How well it ranks similar crystals hasn't been tested.", "Spin–orbit coupling is left out, which can move the gradients at and beside Sb. In our tests it moved some heavy elements' by next to nothing, and Bi's in Bi₂Se₃ by over half."], "caution": "Some of these results are doubtful; see the notes after them.", "structure": {"cell": {"a": 18.47, "b": 4.225, "c": 8.476, "beta": 103.46}, "sites": [["Y", "4i", 0.1666, 0, 0.5951], ["Y", "4i", 0.1708, 0, 0.0742], ["Y", "4i", 0.4951, 0, 0.2514], ["Sb", "2a", 0, 0, 0], ["Sb", "4i", 0.3354, 0, 0.6665], ["As", "4i", 0.3336, 0, 0.1679], ["Se", "2c", 0, 0, 0.5]], "relaxed_in": "r²SCAN+rVV10", "starting_structure": "a calculated one from the Alexandria database"}, "values": {"sites": {"Sb1": {"isomer_shift_mm_per_s": 1.57, "quadrupole_coupling_mm_per_s": 0.75, "Vzz_1e21_V_per_m2": -1.71, "asymmetry": 0.72, "Vzz_axis": "along b"}, "Sb2": {"isomer_shift_mm_per_s": 1.56, "quadrupole_coupling_mm_per_s": -0.62, "Vzz_1e21_V_per_m2": 1.41, "asymmetry": 0.68, "Vzz_axis": "at 56° to its shortest bond (to Y)"}}, "mean_isomer_shift_mm_per_s": 1.56}, "ground_state": {"method": "r²SCAN+rVV10", "program": "dft", "energy_above_hull_meV_per_atom": 24, "magnetic_order": "none"}, "notes_on_the_results": {"notes": ["At Sb1, a coarser mesh of k-points changes the quadrupole coupling by 0.04 mm/s.", "By Löwdin's projections, Sb1's valence shell holds 1.50 s and 3.99 p electrons, of which the p orbital along the axis of Vzz holds 1.33 electrons, and the two across it 1.33 each on average; Sb2's valence shell holds 1.51 s and 4.01 p electrons, of which the p orbital along the axis of Vzz holds 1.34 electrons, and the two across it 1.33 each on average. These counts move charge from anions to cations, so they compare only between sites with like neighbours, and to about 0.03 electron. In our tests an imbalance of under 0.2 electron followed the gradient poorly. In a few test crystals an s electron was worth about −19 mm/s of shift, and a p electron +1."]}, "run_times": {"this_property": ["r²SCAN+rVV10 single point with electric field gradients, 2 runs (12 atoms): 18 s (288 k-points) and 33 s (600 k-points) on 16 vCPUs (AMD EPYC).", "r²SCAN+rVV10 single point (12 atoms, 288 k-points): 28 s on 16 vCPUs (AMD EPYC).", "Together these used 21 vCPU-minutes."]}}